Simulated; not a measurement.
{"formula": "Sr2CaRhO6", "space_group": "Fm-3m", "property": "magnetocrystalline anisotropy and orbital moments", "method": {"name": "r²SCAN with spin–orbit coupling, in the projected form, by second variation", "program": "dft", "known_error": "Our tests hardly cover such a crystal, and so don't give its error. r²SCAN has no unique form for spins that can tilt. On 60 random magnets with small cells, in the DFT code but with older PAW data and coarser k-meshes, the spin–orbit part in its multicollinear form, which we trust less, differed from the projected form's by a median of 21%, and had the other sign for 6. In the projected form, second variation came within 10% of self-consistent runs for 56 of the 58 of those that had both."}, "notes": ["These values belong to the calculated collinear order, which may well not be the real one, and another order would have others.", "With 4d and 5d ions we have set three insulators against measurements, whose sizes are uncertain by a factor of two or three. For SrRu₂O₆ and NaOsO₃ r²SCAN gave the measured easy axis, but a smaller size, by up to about five times, or fifteen with canting left out. For (NH₄)₂ReF₆, with rubidium standing in for its ammonium, it gave about twice the size that a powder's susceptibility suggests, and the other sign.", "The anisotropy is for 0 K, and includes the dipolar energy. We haven't tested the orbital moments against measurements.", "The remaining notes are on the crystal's structure and ground state.", "r²SCAN can choose the wrong magnetic order, or give one to a crystal that really has none."], "caution": "Some of these results are doubtful; see the notes after them.", "structure": {"cell": {"a": 8.198}, "sites": [["Sr", "8c", 0.25, 0.25, 0.25], ["Ca", "4a", 0, 0, 0], ["Rh", "4b", 0.5, 0.5, 0.5], ["O", "24e", 0.268, 0, 0]], "relaxed_in": "r²SCAN", "starting_structure": "a calculated one from the Alexandria database"}, "values": {"anisotropy_constant_MJ_per_m3": 0.35, "anisotropy_energy_meV_per_magnetic_atom": 0.3, "easy_axis": "c", "direction_is_clear_of_the_known_error": null, "orbital_moments_μB": {"spins along c": {"Rh": 0.01, "O": 0.006}, "spins along a": {"Rh": 0.011, "O": 0.005}}}, "ground_state": {"method": "r²SCAN", "program": "dft", "energy_above_hull_meV_per_atom": 48, "magnetic_order": "antiferromagnetic"}, "notes_on_the_results": {"notes": ["In the calculated order, spins are opposed in 2/3 of the Rh–Rh pairs at 5.80 Å and in none at 8.20 Å. The real crystal's pattern can be another.", "These values may be far off, even in sign, since it is an insulator whose Rh has a d orbital of the minority spin that is 54% full.", "Spin–orbit coupling is added to the collinear state by second variation. In r²SCAN the spin moments within atomic spheres are Rh ±1.27, O ±0.16 μB. Without spin–orbit coupling, and on a rough k-mesh, the gap is about 0.2 eV.", "The easy axis comes out as c. Spins at right angles to it, along a, cost 0.300 meV per magnetic atom more, so K = 0.349 MJ/m³. In our tests on insulators semilocal functionals have missed by as much as this K, so which direction is easiest is in some doubt. The order has less symmetry than the crystal, and this is for the domain whose spins are reversed by the shortest step along [011] and kept by that along [110].", "In meV per magnetic atom, the energy along a less that along c is made of +0.312 from spin–orbit coupling in second variation and −0.012 from the dipolar fields between the atoms (without a sample's shape). Half the change in each element's spin–orbit energy is Sr −0.008, Ca +0.000, Rh +0.304, O +0.011. That splits what two elements cause together equally between them, and would add up to the first part if second order were exact.", "Orbital moments are means over a site's atoms, projected on orthogonalised (Löwdin) atomic orbitals, in second variation, and positive where parallel to the atom's spin.", "The dipolar part is summed over the spin density of the run without spin–orbit coupling. It leaves out each atom's field on itself, taking an atom to be all the points that lie nearest to it.", "In its projected form, r²SCAN sees the spin density only along the direction that is being tested, so a tilt of the spins away from that direction has no exchange field.", "The finest k-mesh has 512 points, with a smearing of 0.05 eV. The directions are compared by their free energies at that smearing. The PAW data and the cutoff, of 594 eV, are the defaults of the DFT code.", "The remaining notes are on the crystal's structure and ground state.", "The crystal lies 48 meV per atom above another structure of this formula, one from Alexandria in space group P2_1/c.", "Without a U, the gap in r²SCAN of a compound with moments on an open d shell can be several times too narrow.", "The ground state leaves out spin–orbit coupling, which is strong on Rh, and can change or remove the moments, and with them the order and any gap."]}, "run_times": {"this_property": ["r²SCAN single point (20 atoms, 64 k-points, spin-polarised): 26 s on 4 vCPUs (Intel Xeon).", "NumPy and SciPy, dipolar sum over the spin density: 17 s on 4 vCPUs (Intel Xeon).", "r²SCAN single point with force-theorem magnetic anisotropy, continued from the converged state, 2 runs (20 atoms, 64 k-points, spin-polarised): 1.8 min and 4.5 min (512-point k-mesh for the non-self-consistent bands) on 4 vCPUs (Intel Xeon).", "Together these used 28 vCPU-minutes."]}}